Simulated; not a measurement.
{"formula": "Cs2RbPaO4", "space_group": "P2/m", "property": "Bader charges", "method": {"name": "r²SCAN, with Bader's analysis of the density", "program": "our DFT code", "known_error": "In our tests on over 100 crystals, our DFT code's and VASP's mean charges of an element differed by 0.01 e in the median, and by about 0.3 e at most, in perchlorates, where our DFT code's match a calculation with all the electrons."}, "notes": ["Sites are numbered by element in the order of the structure's list, and are given only where an element's atoms differ by 0.05 e or more.", "A Bader charge is not an oxidation state: in a salt it's usually smaller, and in an alloy it also counts how the atoms share the space.", "Our own script averages the atoms' charges, and gives any maximum of the density on a bond between two like atoms of a non-metal or metalloid to those atoms.", "The values leave out spin–orbit coupling.", "The remaining notes are on the crystal's structure and ground state.", "Few compounds of Pa have been made, so a missing competing phase is likelier than usual.", "Where empty 5f levels set the gap, that in r²SCAN can be far narrower than a hybrid functional's, and we haven't tested it against measurement.", "With spin–orbit coupling a gap in r²SCAN is usually too narrow, so it needn't be nearer the real one than the gap without."], "values": {"mean_charges_e": {"Cs": 0.81, "Rb": 0.82, "Pa": 2.84, "O": -1.32}, "charges_of_unlike_sites_e": {"O1": -1.28, "O2": -1.36}, "mean_basin_volumes_Å3": {"Cs": 33.6, "Rb": 25.0, "Pa": 16.9, "O": 16.6}}, "structure": {"cell": {"a": 7.02, "b": 3.703, "c": 7.319, "beta": 112.69}, "sites": [["Cs", "1a", 0, 0, 0], ["Cs", "1e", 0.5, 0.5, 0], ["Rb", "1f", 0, 0.5, 0.5], ["Pa", "1g", 0.5, 0, 0.5], ["O", "2m", 0.3233, 0, 0.6634], ["O", "2n", 0.3147, 0.5, 0.3199]], "relaxed_in": "r²SCAN", "starting_structure": "a calculated one from the Alexandria database"}, "ground_state": {"method": "r²SCAN", "program": "our DFT code", "energy_above_hull_meV_per_atom": 7, "magnetic_order": "none"}, "run_times": {"this_property": ["Our DFT code, r²SCAN single point with Bader charges (8 atoms, 200 k-points): 25 s on 4 vCPUs (Intel Xeon)."]}}